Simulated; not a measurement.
{"formula": "Na2ZnSn3", "space_group": "Cm", "property": "plasma frequency and Fermi velocity", "method": {"name": "r²SCAN", "program": "The DFT code and BoltzTraP2 26.3.1", "known_error": "In our tests on 28 metals, its plasma frequencies missed the measured ones by 13% in the median and were mostly too high, most of all in the magnets Fe and FeSn, at 1.7 and 2.6 times the measured."}, "notes": ["BoltzTraP2 interpolated the bands from 1020 irreducible k-points. The sums over the Fermi surface are at 300 K, without spin–orbit coupling. The plasma frequency is Drude's, unscreened. All electrons are taken to have one mean free path λ, which isn't calculated. Correlations that make electrons heavier are left out."], "structure": {"cell": {"a": 11.189, "b": 4.899, "c": 7.917, "beta": 133.73}, "sites": [["Na", "2a", 0, 0, 0], ["Na", "2a", 0.1261, 0, 0.6371], ["Zn", "2a", 0.3884, 0, 0.2251], ["Sn", "2a", 0.4052, 0, 0.5879], ["Sn", "2a", 0.6998, 0, 0.4047], ["Sn", "2a", 0.7329, 0, 0.0604]], "relaxed_in": "r²SCAN", "starting_structure": "a calculated one from the Alexandria database"}, "values": {"plasma_frequency_eV": 2.46, "rms_fermi_velocity_1e5_m_per_s": 5.62, "resistivity_times_mean_free_path_1e-16_ohm_m2": 47.5, "lowest_plasma_frequency_eV": 1.8, "highest_plasma_frequency_eV": 3.03, "resistivity_times_mean_free_path_along_best_axis_1e-16_ohm_m2": 32.6, "resistivity_times_mean_free_path_along_worst_axis_1e-16_ohm_m2": 78.8}, "ground_state": {"method": "r²SCAN", "program": "dft", "energy_above_hull_meV_per_atom": 25, "magnetic_order": "none"}, "notes_on_the_results": {"notes": ["The plasma frequency is 3.03 eV along b, 2.39 at 17° from a and 1.80 at 17° from the normal to the ab plane, with a root mean square of 2.46. On their own k-mesh, these sums have 0.19 states per eV and atom at the Fermi level.", "The resistivity times λ is 32.6 × 10⁻¹⁶ Ω m² along b, 50.5 at 13° from a and 78.8 at 13° from the normal to the ab plane, with a harmonic mean of 47.5."]}, "run_times": {"this_property": ["r²SCAN single point with band energies (6 atoms, 288 k-points, bands at 143 k-points): 27 s on 4 vCPUs (Intel Xeon).", "r²SCAN single point with band energies, 4 runs (6 atoms, 288 k-points): from 9 s (bands at 320 k-points) to 37 s (bands at 1,020 k-points) on 16 vCPUs, summing to 83 s.", "BoltzTraP2, band interpolation and Boltzmann transport, 3 runs (6 atoms, 4 bands): from 3 s (143 irreducible k-points) to 10 s (1,020 irreducible k-points) on 4 vCPUs (AMD EPYC), summing to 17 s.", "Together these used 25 vCPU-minutes."]}}